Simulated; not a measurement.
{"formula": "ZnNi2IrO6", "space_group": "R3", "property": "lattice thermal conductivity", "of": {"temperature_K": 600}, "method": {"name": "the phonons' Boltzmann equation with three-phonon, four-phonon and isotope scattering but none by spins, and wave-like tunnelling between branches, on forces from r²SCAN+U", "program": "The DFT code, phono3py 4.13 and FourPhonon 1.3, with our own scripts for the force constants", "known_error": "In our test of r²SCAN near 300 K on 44 crystals that are bonded in three dimensions, it lay typically 13% above single crystals' measured values and 50% above polycrystals', and one in ten was off by a factor of 2. None of those was a metal or a magnet, or held hydrogen."}, "notes": ["The crystal is taken as perfectly ordered, and any mixing of its elements on one kind of site, as in a solid solution, would usually lower the conductivity, and greatly if their masses differ widely.", "The conductivity is a mean over directions, for the perfect lattice as it is at 0 K, whether or not that survives to this temperature.", "The force constants were fitted to the forces in 142 randomly displaced supercells, with Born charges found by perturbation theory with PBEsol+U, on the crystal as relaxed in that, with a U of 2.5 eV on Ir and 6.2 eV on Ni.", "The forces are those of the ferrimagnetic state that was calculated, at 0 K. Heat that the spins carry is left out, and so is their scattering of phonons. That scattering would lower the lattice's part, above all where the spins are disordered. In our test at 300 K, MnF₂, MnO and MnTe, and NiO and Fe₂O₃ with a U, came out at 0.7 to 1.4 times their measured conductivities, but Cr₂O₃ at 3.4 times.", "The strongest bonds set the cubic forces' share, which says little of a loosely held atom.", "The carriers' medians are weighted by the heat that each mode carries, and that of the free path needn't be the product of the other two. These medians follow whichever modes still carry the heat, so more scattering can raise them.", "Branches are counted from the lowest at each wavevector.", "The phonons' mesh has 1,089 wavevectors, and a listed mode's share of the heat is that of all its equivalent wavevectors together. The modes nearest Γ also stand for the longer waves that the mesh misses, so their shares, and those of the lowest frequencies, depend on the mesh. The four-phonon rates are sampled at random, so the lifetime and share of a mode that is scattered mostly that way can be far off.", "Tunnelling between branches is in the conductivity, and is left out of the shares of the heat and of the medians.", "An element's sites are numbered in the order in which the structure lists them.", "The heat capacity and the diffusivity too are the vibrations' alone.", "Wavevectors q are in the reciprocal axes of the conventional cell.", "The values leave out spin–orbit coupling.", "The remaining notes are on the crystal's structure and ground state.", "The magnetic orders were compared without spin–orbit coupling, which is strong on Ir, and can change which is lowest.", "r²SCAN+U can choose the wrong magnetic order, or give one to a crystal that really has none."], "caution": "The crystal's structure or ground state is in some doubt; see the notes after the results.", "structure": {"cell": {"a": 5.088, "c": 13.686}, "sites": [["Zn", "3a", 0, 0, 0], ["Ni", "3a", 0, 0, 0.211], ["Ni", "3a", 0, 0, 0.7186], ["Ir", "3a", 0, 0, 0.5181], ["O", "9b", 0.0068, 0.3568, 0.7834], ["O", "9b", 0.0413, 0.6736, 0.2787]], "relaxed_in": "r²SCAN+U (U = 2.4 eV on Ni)", "starting_structure": "a calculated one from the Alexandria database"}, "values": {"conductivity_W_per_m_K": 3.4, "conductivity_by_axis_W_per_m_K": {"a": 3.4, "b": 3.4, "c": 3.3}, "isotopically_pure_conductivity_W_per_m_K": 3.4, "conductivity_in_100_nm_grains_W_per_m_K": 2.6, "conductivity_by_axis_within_one_100_nm_grain_W_per_m_K": {"a": 2.6, "b": 2.6, "c": 2.5}, "frequency_below_which_heat_is_carried_in_100_nm_grains_cm-1": {"50%": 71, "90%": 160}, "percent_of_heat_by_the_lowest_three_branches_in_100_nm_grains": 86, "lattice_thermal_diffusivity_mm2_per_s": 0.89, "isochoric_heat_capacity_MJ_per_m3_K": 3.77, "heat_carriers": {"median_free_path_nm": 21, "median_speed_km_per_s": 3.0, "median_lifetime_ps": 6.1, "percent_of_heat_capacity_that_carries_half_the_heat": 0.54}, "frequency_below_which_heat_is_carried_cm-1": {"50%": 61, "90%": 135}, "percent_of_heat_by_frequency_cm-1": {"0 to 25": 8, "25 to 50": 32, "50 to 75": 23, "75 to 100": 21, "100 to 125": 5, "125 to 150": 2, "150 to 175": 2, "175 to 200": 1, "200 to 225": 1, "over 225": 4}, "percent_of_heat_by_branch": {"1": 22, "2": 42, "3": 26, "4": 2, "5": 1, "6": 1, "7 to 30": 6}, "modes_that_carry_the_most_heat": [{"branch": 3, "at": "q = (1/11, 0, 0)", "equivalent_wavevectors": 6, "frequency_cm-1": 41, "speed_km_per_s": 5.9, "lifetime_ps": 16, "percent_of_heat": 6.9}, {"branch": 2, "at": "q = (1/11, 0, 1/3)", "equivalent_wavevectors": 6, "frequency_cm-1": 33, "speed_km_per_s": 3.2, "lifetime_ps": 40, "percent_of_heat": 4.9}, {"branch": 2, "at": "q = (1/11, 0, 0)", "equivalent_wavevectors": 6, "frequency_cm-1": 22, "speed_km_per_s": 3.4, "lifetime_ps": 33, "percent_of_heat": 4.7}, {"branch": 3, "at": "q = (0, 0, 1/3)", "equivalent_wavevectors": 2, "frequency_cm-1": 45, "speed_km_per_s": 5.5, "lifetime_ps": 22, "percent_of_heat": 3.7}, {"branch": 1, "at": "q = (0, 1/11, 1/3)", "equivalent_wavevectors": 6, "frequency_cm-1": 32, "speed_km_per_s": 3.2, "lifetime_ps": 20, "percent_of_heat": 2.6}, {"branch": 2, "at": "q = (0, 1/11, 1/3)", "equivalent_wavevectors": 6, "frequency_cm-1": 34, "speed_km_per_s": 3.2, "lifetime_ps": 18, "percent_of_heat": 2.4}, {"branch": 3, "at": "q = (1/11, 0, 1/3)", "equivalent_wavevectors": 6, "frequency_cm-1": 61, "speed_km_per_s": 5.5, "lifetime_ps": 6.3, "percent_of_heat": 2.3}, {"branch": 2, "at": "q = (1/11, 1/11, 0)", "equivalent_wavevectors": 6, "frequency_cm-1": 40, "speed_km_per_s": 3.3, "lifetime_ps": 21, "percent_of_heat": 2.3}], "heat_capacity_weighted_anharmonic_linewidth_percent_of_frequency": 4.0, "cubic_forces_at_classical_thermal_displacements_percent_of_harmonic": 22, "four_phonon_percent_of_heat_carrying_phonons_scattering": 19, "tunnelling_percent_of_conductivity": 11}, "ground_state": {"method": "r²SCAN+U", "program": "dft", "energy_above_hull_meV_per_atom": 50, "magnetic_order": "ferrimagnetic"}, "notes_on_the_results": {"notes": ["The conductivity would be 22% higher without four-phonon scattering, and 1% lower in the relaxation-time approximation.", "Our own correction for the longest sound waves, which phono3py's mesh samples poorly, gives 13% of the conductivity.", "The grains' walls are taken to scatter every phonon. The conductivity in grains includes 0.36 W/(m K) of tunnelling, which was calculated again with the walls' scattering added to the modes' widths. The values by axis within one grain include tunnelling.", "Tunnelling isn't calculated again for the mean values without four-phonon scattering and with one isotope of each element, but is held at 0.36 W/(m K).", "By the fitted force constants, the lowest optical mode at Γ is 124 cm⁻¹, moving the atoms mostly along c, with 75% of its kinetic energy on Zn; and the lowest mode of the waves that double the cell, at q = (0, 0, 3/2), is 81 cm⁻¹, moving the atoms mostly perpendicular to c, with 53% of its kinetic energy on Ir, 19% on O (11% on O1), 17% on Ni (16% on Ni1) and 11% on Zn. A mode can be low because its atoms are heavy, so these shares needn't show which atom is held most loosely.", "A separate calculation of its harmonic spectrum, by frozen waves, found no imaginary mode at its own wavevectors.", "The remaining notes are on the crystal's structure and ground state.", "The crystal has moments on Ir, which has no U, and in our tests on such compounds so narrow a gap in r²SCAN+U was typically a seventh of HSE06's."]}, "run_times": {"this_property": ["Drawing of randomly displaced supercells: 3 s on 4 vCPUs (Intel Xeon).", "r²SCAN+U single point, 146 runs (spin-polarised): from 34 s (30 atoms, 50 k-points) to 5.6 min (50 atoms, 98 k-points) on 16 vCPUs (Intel Xeon), summing to 3.6 h.", "PBEsol+U single point, 14 runs (10 atoms, spin-polarised): from 8 s (4×4×4 k-mesh, light settings) to 40 s (8×8×8 k-mesh) on 4 vCPUs (Intel Xeon), summing to 4.6 min.", "PBEsol+U search for the lowest filling of the orbitals, 2 runs (10 atoms, 3×3×3 k-mesh, spin-polarised, light settings): 9 to 20 s each on 4 vCPUs (Intel Xeon).", "PBEsol+U relaxation (10 atoms, 6×6×6 k-mesh, spin-polarised, 6 steps): 25 s on 16 vCPUs (Intel Xeon).", "PBEsol+U single point with band energies (10 atoms, 432 k-points, bands at 249 k-points, spin-polarised): 27 s on 16 vCPUs (Intel Xeon).", "PBEsol+U single point with band energies, 2 runs (10 atoms, 432 k-points, spin-polarised): 39 s (bands at 15 k-points) and 54 s (bands at 66 k-points) on 4 vCPUs (Intel Xeon).", "PBEsol+U DFPT permittivity and Born charges with their ground state (10 atoms, 432 k-points, further k-points of its own for the field's response, spin-polarised): 70 s on 16 vCPUs (Intel Xeon).", "phono3py and FourPhonon, phonon Boltzmann transport with three-phonon scattering and randomly sampled four-phonon processes, after a fit of force constants to given forces (10 atoms, 1,089 three-phonon q-points): 4.2 min on 16 vCPUs (AMD EPYC).", "Together these used 59 vCPU-hours."]}}